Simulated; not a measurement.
{"formula": "Sr2HfTiO6", "space_group": "Fm-3m", "property": "infrared spectrum", "method": {"name": "r²SCAN, from the harmonic vibrations at Γ and the Born charges", "program": "dft", "known_error": "In our tests of r²SCAN on 200 measured infrared and Raman lines of 41 crystals, half of the frequencies were within 1.6% and nine in ten within 7%, soft ones worst, but no intensity was compared with a measurement."}, "notes": ["By symmetry, the optical modes are A1g + Eg + 2T2g, seen in Raman spectra alone; 4T1u, seen in infrared spectra alone; and T1g + T2u, seen in neither.", "Only a few kinds of bond are examined in naming a mode's motion, so it may also stretch others.", "The lines are at their harmonic, transverse frequencies, and a negative one is imaginary. Stability away from Γ wasn't calculated. Intensities are areas, averaged over directions and for a mole of the formula as it's written. A relative one has the largest as 100, and is null where symmetry forbids the line. Only the main shares of the kinetic energy are given.", "The values leave out spin–orbit coupling.", "The remaining notes are on the crystal's structure and ground state.", "In a wide-gap oxide of Ti, V, Nb, Ta, Mo or W, the gap in r²SCAN is typically 0 to 15% below the measured edge of absorption, by our tests."], "caution": "Some of these results are doubtful; see the notes after them.", "values": {"infrared_active_lines": 4, "strongest_line_cm-1": null, "as_calculated_for_the_unstable_structure": {"strongest_line_cm-1": 176, "its_intensity_km_per_mol": 5008, "total_intensity_km_per_mol": 15612, "highest_polar_longitudinal_frequency_cm-1": 770, "lines": [{"frequency_cm-1": -132, "symmetry": "T1g", "relative_intensity": null, "raman_active": false, "kinetic_energy": "O 100%"}, {"frequency_cm-1": 84, "symmetry": "T1u", "relative_intensity": 89, "raman_active": false, "kinetic_energy": "Sr 50%, O 47%"}, {"frequency_cm-1": 111, "symmetry": "T2g", "relative_intensity": null, "raman_active": true, "kinetic_energy": "Sr 99%"}, {"frequency_cm-1": 176, "symmetry": "T1u", "relative_intensity": 100, "raman_active": false, "kinetic_energy": "Hf 45%, O 34%"}, {"frequency_cm-1": 201, "symmetry": "T2u", "relative_intensity": null, "raman_active": false, "kinetic_energy": "O 100%"}, {"frequency_cm-1": 353, "symmetry": "T1u", "relative_intensity": 32, "raman_active": false, "kinetic_energy": "Ti 84%, Hf 16%"}, {"frequency_cm-1": 414, "symmetry": "T2g", "relative_intensity": null, "raman_active": true, "kinetic_energy": "O 99%"}, {"frequency_cm-1": 559, "symmetry": "T1u", "relative_intensity": 91, "raman_active": false, "kinetic_energy": "O 99%", "motion": "stretches Hf–O and Ti–O"}, {"frequency_cm-1": 571, "symmetry": "Eg", "relative_intensity": null, "raman_active": true, "kinetic_energy": "O 100%", "motion": "stretches Hf–O and Ti–O"}, {"frequency_cm-1": 861, "symmetry": "A1g", "relative_intensity": null, "raman_active": true, "kinetic_energy": "O 100%", "motion": "stretches Hf–O and Ti–O"}]}}, "structure": {"cell": {"a": 8.02}, "sites": [["Sr", "8c", 0.25, 0.25, 0.25], ["Hf", "4a", 0, 0, 0], ["Ti", "4b", 0.5, 0.5, 0.5], ["O", "24e", 0.2565, 0, 0]], "relaxed_in": "r²SCAN", "starting_structure": "a calculated one from the Alexandria database"}, "ground_state": {"method": "r²SCAN", "program": "dft", "energy_above_hull_meV_per_atom": 23, "magnetic_order": "none"}, "notes_on_the_results": {"notes": ["The second strongest line, at 559 cm⁻¹, is 91% as strong as the strongest, so a small error could make them change places. No line or strength counts as a value, since the structure is unstable.", "The Born charges, as means over directions and each element's atoms, are 2.53 for Sr, 6.29 for Hf, 6.38 for Ti and −2.96 for O. A line's dipole needn't follow from the mean Born charges, since their principal values run from −5.07 to −1.90 for O. A flat surface's strongest phonon polariton, at which the permittivity is −1, lies at 726 cm⁻¹, and most of its motion is that of lines of higher frequency than the one at 176 cm⁻¹.", "An imaginary frequency means that in r²SCAN the crystal would distort along that vibration. Moving the atoms along the vibration at 132i cm⁻¹ would lower the space group to I4/m, R-3 or C2/m, or further, depending on how its components are combined."]}, "run_times": {"this_property": ["r²SCAN DFPT Γ-point phonons, permittivity and Born charges with their ground state (10 atoms, 4×4×4 k-mesh, further k-points of its own for the field's response): 42 s on 4 vCPUs (AMD EPYC)."]}}